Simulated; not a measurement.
{"formula": "RhS2O6F2", "space_group": "P-1", "property": "magnetic ordering temperature, exchange couplings and magnons", "method": {"name": "r²SCAN+rVV10 fit to collinear orders' energies, with a classical Monte Carlo", "program": "The DFT code and UppASD 6.0.2", "known_error": "On insulators in our tests, it came within a quarter of the measured ordering temperature for 8 of 17, and was mostly too high."}, "notes": ["These values belong to the calculated collinear order, which may well not be the real one, and another order would have others.", "The couplings are from the energies of collinear orders, with the relaxed crystal held. 17 runs were made, in cells of up to 44 atoms. The k-meshes have 18 to 36 points.", "The model leaves out anisotropy, which can hold a collinear order against a small gain.", "The Curie–Weiss temperature is much rougher than an ordering temperature, and can have the wrong sign where couplings compete.", "A coupling's neighbours are the number of such pairs that an atom of its first site has, on average.", "With the same couplings, quantum spins S would have mean-field and Curie–Weiss temperatures (S + 1)/S times as large as these classical ones.", "The remaining notes are on the crystal's structure and ground state.", "Without a U, the gap in r²SCAN+rVV10 of a compound with moments on an open d shell can be several times too narrow.", "r²SCAN+rVV10 can choose the wrong magnetic order, or give one to a crystal that really has none."], "caution": "Some of these results are doubtful; see the notes after them.", "structure": {"cell": {"a": 4.813, "b": 4.977, "c": 6.914, "alpha": 92.56, "beta": 90.91, "gamma": 118.11}, "sites": [["Rh", "1a", 0, 0, 0], ["S", "2i", 0.3414, 0.6764, 0.7635], ["O", "2i", 0.0557, 0.6893, 0.8179], ["O", "2i", 0.34, 0.3943, 0.7989], ["O", "2i", 0.3688, 0.0438, 0.1801], ["F", "2i", 0.3284, 0.6851, 0.5387]], "relaxed_in": "r²SCAN+rVV10", "starting_structure": "a calculated one from the Alexandria database"}, "values": {"neel_temperature_K": 1.7, "mean_field_temperature_K": 3.3, "curie_weiss_temperature_K": -0.63, "model_keeps_the_order": false, "magnon_bandwidth_meV": null, "mean_spins_with_what_they_induce_μB": {"Rh": 1.0}, "chief_couplings": [{"pair": "Rh–Rh", "distance_Å": 4.81, "neighbours": 2, "spins": "opposed", "J_meV": -0.2}, {"pair": "Rh–Rh", "distance_Å": 4.98, "neighbours": 2, "spins": "opposed", "J_meV": -0.05}, {"pair": "Rh–Rh", "distance_Å": 5.04, "neighbours": 2, "spins": "parallel", "J_meV": 0.17}, {"pair": "Rh–Rh", "distance_Å": 6.91, "neighbours": 2, "spins": "parallel", "J_meV": 0.0}, {"pair": "Rh–Rh", "distance_Å": 8.36, "neighbours": 2, "spins": "opposed", "J_meV": 0.0}]}, "ground_state": {"method": "r²SCAN+rVV10", "program": "dft", "energy_above_hull_meV_per_atom": 46, "magnetic_order": "antiferromagnetic", "kind_of_order_is_decided_in_this_method": false}, "notes_on_the_results": {"notes": ["They are fitted to E = −Σ J e·e over pairs of unit vectors, so a positive J favours parallel spins. There are 7 couplings, out to 8.4 Å, which take in those of longer bonds. Of the couplings, 2 are too small to tell from none, and taken as none. The fit misses the energies by 0.00 meV per spin, where those energies span 0.75 meV per spin.", "All of one atom's couplings add up to: Rh +0.84 meV. In such a sum each counts as positive where it favours this order. In the model, parallel spins lie 0.50 meV per spin above this order, with the structure held.", "Cooled in UppASD, the model ends in another collinear order, under 0.01 meV per spin below this order. That gain is 0.9% of the cooled state's energy. In that state the Rh–Rh pairs at 6.91 Å that are parallel in this order have a mean cosine of −1.00, and the Rh–Rh pairs at 8.36 Å that are opposed in this order have a mean cosine of +1.00.", "In a classical Monte Carlo (UppASD) the cooled state orders at 1.7 K, against 3.3 K in mean field. That state isn't the collinear order that was calculated, but is nearly level with it and has no net moment either, so its temperatures are taken for the crystal's. In one direction its order has next to no stiffness, since its layers or chains are hardly coupled or since couplings cancel, and a lone layer or chain of such spins never quite orders. So the Monte Carlo's figure is only an estimate: the temperature at which the order spreads across the finite sample that was simulated, or across one of its layers. Whether and where the real crystal orders would depend on its anisotropy and on quantum fluctuations, which are left out.", "The remaining notes are on the crystal's structure and ground state.", "The crystal's relaxation began in space group P-3 with 11 atoms in the primitive cell, and didn't keep that symmetry.", "The magnetic order is undecided, since the lowest states are too close to rank with confidence.", "The ground state leaves out spin–orbit coupling, which is strong on Rh, and can change or remove the moments, and with them the order and any gap."]}, "run_times": {"this_property": ["r²SCAN+rVV10 single point, 17 runs (spin-polarised): from 9 s (22 atoms, 36 k-points) to 22 s (44 atoms, 3×3×3 k-mesh) on 16 vCPUs (AMD EPYC), summing to 4.2 min.", "UppASD, classical Heisenberg Monte Carlo temperature scan with the model's ground state (2 spins and 10 couplings per cell, supercells of some thousands of spins): 30 s on 16 vCPUs (Intel Xeon).", "Together these used 75 vCPU-minutes."]}}